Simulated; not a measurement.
{"formula": "Y2CoAl", "space_group": "P4/mmm", "property": "relaxed structure and formation energy", "method": {"name": "r²SCAN", "program": "dft", "known_error": "On magnetic metals in our tests, it missed measured formation enthalpies by 0.08 eV per atom and volumes by 2% on average. Its competing phases and elements may have used any of our builds. Put on one zero, their energies agreed within 0.13 meV per atom in nine of ten, but about one magnetic run in fifty ended in another state."}, "notes": ["A learned potential took the relaxation's first steps, and DFT finished it. No distortion of lower symmetry was looked for, except any that an order of spins or orbitals brings, so the crystal may be unstable against one.", "The hull is built from a list of measured and predicted phases of these elements, in the same method. Most of those were relaxed by a learned potential and then loosely by DFT, which in a few left the potential's cell as it was.", "In our tests the cohesive energies of 22 transition metals missed by 0.4 eV per atom on average, and a compound carries its elements' errors in proportion.", "The states at the Fermi level are averaged over about 0.1 eV.", "The formation energy is relative to hcp Y (ferromagnetic in r²SCAN, unlike the real metal; the moments lower that metal by about 40 meV per Y atom), ferromagnetic fcc Co (lower in r²SCAN than its usual form) and fcc Al.", "Our list of phases has no other structure of this formula, so none was compared.", "r²SCAN puts the magnetic metals Cr, Fe and Co too low in energy beside many of their compounds, so one that has been made can seem unstable, most of all where that element is among its competing phases. In our tests, the formation energies of CoSb, Co₂P, Zr₂Co, HfCo₂, FeGe, FeSi and Cr₃Si lay about 0.1 to 0.2 eV per atom above measured ones, but those of Pt's alloys with Cr or Fe (CrPt₃, FePt, FePt₃ and Fe₃Pt) lay about as far below.", "r²SCAN can give a metal moments that are too large, or that the real one lacks, and can choose the wrong order."], "structure": {"cell": {"a": 3.485, "c": 7.167}, "sites": [["Y", "2g", 0, 0, 0.2297], ["Co", "1c", 0.5, 0.5, 0], ["Al", "1d", 0.5, 0.5, 0.5]], "relaxed_in": "r²SCAN", "before_relaxation": {"source": "a calculated one from the Alexandria database", "space_group": "P4/mmm", "cell": {"a": 3.449, "c": 7.214}, "sites": [["Y", "2g", 0, 0, 0.2266], ["Co", "1c", 0.5, 0.5, 0], ["Al", "1d", 0.5, 0.5, 0.5]]}}, "values": {"formation_energy_eV_per_atom": -0.306, "energy_above_hull_meV_per_atom": 3, "cohesive_energy_eV_per_atom": 4.45, "band_gap_eV": 0.0, "states_at_fermi_level_per_eV_per_atom": 0.38, "unenhanced_sommerfeld_coefficient_mJ_per_K2_per_mol_of_atoms": 0.9, "density_g_per_cm3": 5.03, "volume_Å3_per_atom": 21.76, "magnetic_order": "antiferromagnetic", "kind_of_order_is_decided_in_this_method": true, "net_moment_μB_per_formula_unit": 0.0, "dimensions_of_bonding": 3, "is_polar": false, "nearest_neighbours_Å": {"Y–Co": 2.96, "Y–Al": 3.13}, "neighbours": {"Y": "4 Co at 2.96 Å, 4 Al at 3.13 Å and 5 Y (1 at 3.29 and 4 at 3.48 Å)", "Co": "8 Y at 2.96 Å [cube]", "Al": "8 Y at 3.13 Å"}, "shortest_distances_of_other_pairs_Å": {"Co–Co": 3.48, "Al–Al": 3.48, "Co–Al": 3.58}, "lowest_mixture_of_other_formulas": [{"formula": "Y8CoAl3", "space_group": "P6_3mc", "share_of_atoms": 0.508, "formation_energy_eV_per_atom": -0.295, "structure_is_by_analogy": true}, {"formula": "Y7Co6Al7", "space_group": "P4/mbm", "share_of_atoms": 0.351, "formation_energy_eV_per_atom": -0.397, "structure_is_by_analogy": true}, {"formula": "Y3Co8", "space_group": "Im-3m", "share_of_atoms": 0.141, "formation_energy_eV_per_atom": -0.14, "structure_is_by_analogy": true}], "energy_above_that_mixture_meV_per_atom": 3}, "run_times": {"relaxation_and_ground_state": ["The learned potential PET-OMat, first guess at the structure, which DFT may not use (4 atoms): 12 s on 4 vCPUs (Intel Xeon).", "r²SCAN single point, 13 runs: from 4 s (4 atoms, 100 k-points, spin-polarised) to 17 s (8 atoms, 250 k-points, spin-polarised, light settings) on 4 vCPUs, summing to 2.0 min.", "r²SCAN single point, 2 runs (spin-polarised): 7 s (16 atoms, 128 k-points, light settings) and 11 s (8 atoms, 1,176 k-points) on 16 vCPUs.", "r²SCAN relaxation (4 atoms, 432 k-points, spin-polarised, 5 steps): 14 s on 4 vCPUs (AMD EPYC).", "r²SCAN relaxation, 2 runs (spin-polarised, 5 steps): 7 s (8 atoms, 256 k-points) and 11 s (4 atoms, 2,352 k-points) on 16 vCPUs (AMD EPYC).", "r²SCAN single point with band energies (8 atoms, 1,176 k-points, bands at 141 k-points, spin-polarised): 24 s on 16 vCPUs (Intel Xeon).", "Together these used 26 vCPU-minutes."]}}